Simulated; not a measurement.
{"formula": "HgS2O6F2", "space_group": "P-3", "property": "relaxed structure and formation energy", "method": {"name": "r²SCAN+rVV10", "program": "dft", "known_error": "On layered crystals in our tests, it missed measured formation enthalpies by 0.08 eV per atom and volumes by 1.9% on average. Its competing phases and elements may have used any of our builds. Put on one zero, their energies agreed within 0.13 meV per atom in nine of ten, but about one magnetic run in fifty ended in another state."}, "notes": ["A learned potential took the relaxation's first steps, and DFT finished it. No distortion of lower symmetry was looked for, except any that an order of spins or orbitals brings, so the crystal may be unstable against one.", "The values with spin–orbit coupling rest on a further run, with no atom moved. All the others leave it out.", "The hull is built from a list of measured and predicted phases of these elements, in the same method. Most of those were relaxed by a learned potential and then loosely by DFT, which in a few left the potential's cell as it was.", "Our list of phases has no other structure of this formula, so none was compared.", "The gap in r²SCAN+rVV10 is typically 20 to 30% too narrow, by our tests."], "values": {"formation_energy_eV_per_atom": -1.422, "energy_above_hull_meV_per_atom": 0, "cohesive_energy_eV_per_atom": 3.76, "band_gap_eV": 3.52, "gap_is_direct": false, "least_direct_gap_eV": 4.14, "density_g_per_cm3": 4.15, "volume_Å3_per_atom": 14.5, "magnetic_order": "none", "formation_energy_with_spin_orbit_eV_per_atom": -1.416, "band_gap_with_spin_orbit_eV": 3.48, "least_direct_gap_with_spin_orbit_eV": 4.1, "dimensions_of_bonding": 2, "is_polar": false, "nearest_neighbours_Å": {"S–O": 1.45, "S–F": 1.56, "Hg–O": 2.34}, "neighbours": {"Hg": "6 O at 2.34 Å [HgO₆ octahedron]", "S": "3 O at 1.45 Å and 1 F at 1.56 Å", "O": "1 S at 1.45 Å and 1 Hg at 2.34 Å (S–O–Hg 127°)", "F": "1 S at 1.56 Å"}, "lowest_mixture_of_other_formulas": [{"formula": "HgSO4", "space_group": "Pmn2_1", "share_of_atoms": 0.545, "formation_energy_eV_per_atom": -1.189, "structure_is_from": "the Materials Project"}, {"formula": "SO2F2", "space_group": "P4_12_12", "share_of_atoms": 0.455, "formation_energy_eV_per_atom": -1.669, "structure_is_from": "the Materials Project"}], "energy_above_that_mixture_meV_per_atom": -14}, "structure": {"cell": {"a": 5.114, "c": 7.044}, "sites": [["Hg", "1a", 0, 0, 0], ["S", "2d", "1/3", "2/3", 0.244], ["O", "6g", 0.054, 0.3947, 0.1954], ["F", "2d", "1/3", "2/3", 0.4654]], "relaxed_in": "r²SCAN+rVV10", "before_relaxation": {"source": "a calculated one from the Alexandria database", "space_group": "P-3", "cell": {"a": 5.348, "c": 7.332}, "sites": [["Hg", "1a", 0, 0, 0], ["S", "2d", "1/3", "2/3", 0.2335], ["O", "6g", 0.0735, 0.3956, 0.1875], ["F", "2d", "1/3", "2/3", 0.4501]]}}, "notes_on_the_results": {"notes": ["Through its 6 O, Hg shares corners with 6 S. Through its 3 O and 1 F, S shares corners with 3 Hg.", "The strongest bonds, judged by their lengths, form layers, and the shortest contact between those is F–F at 2.99 Å.", "The formation energy is relative to solid Hg, orthorhombic S₈, O₂ molecules and F₂ molecules.", "No moments survive from a start with parallel spins.", "The band gap is indirect, from L to Γ. The least direct gap lies at M."]}, "run_times": {"relaxation_and_ground_state": ["The learned potential PET-MAD, first guess at the structure, which DFT may not use (11 atoms): 13 s on 4 vCPUs (AMD EPYC).", "r²SCAN+rVV10 single point, 2 runs (11 atoms): 5 s (36 k-points) and 8 s (72 k-points, spin-polarised) on 4 vCPUs (AMD EPYC).", "r²SCAN+rVV10 relaxation, 2 runs (11 atoms): 6 s (288 k-points, 2 steps) and 10 s (72 k-points, 10 steps) on 16 vCPUs (AMD EPYC).", "r²SCAN+rVV10 single point with band energies, 2 runs (11 atoms, 72 k-points): 7 s (bands at 25 k-points) and 12 s (bands at 68 k-points) on 4 vCPUs.", "r²SCAN+rVV10+SOC single point with band energies (11 atoms, 36 k-points, bands at 9 k-points): 11 s on 16 vCPUs (AMD EPYC).", "Together these used 10 vCPU-minutes."]}}